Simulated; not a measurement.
{"formula": "Bi12GaO20", "space_group": "I23", "property": "Bader charges", "method": {"name": "r²SCAN, with Bader's analysis of the density", "program": "our DFT code", "known_error": "In our tests on over 100 crystals, our DFT code's and VASP's mean charges of an element differed by 0.01 e in the median, and by about 0.3 e at most, in perchlorates, where our DFT code's match a calculation with all the electrons."}, "notes": ["Sites are numbered by element in the order of the structure's list, and are given only where an element's atoms differ by 0.05 e or more.", "A Bader charge is not an oxidation state: in a salt it's usually smaller, and in an alloy it also counts how the atoms share the space.", "Our own script averages the atoms' charges, and gives any maximum of the density on a bond between two like atoms of a non-metal or metalloid to those atoms.", "Electrons between the atoms, as in an electride, count as an atom's unless the density has a maximum there.", "The values leave out spin–orbit coupling."], "caution": "The crystal's structure or ground state is in some doubt; see the notes after the results.", "values": {"mean_charges_e": {"Bi": 1.9, "Ga": 1.87, "O": -1.24}, "charges_of_unlike_sites_e": {"O1": -1.24, "O2": -1.28, "O3": -1.22}, "mean_basin_volumes_Å3": {"Bi": 19.3, "Ga": 8.7, "O": 13.9}}, "structure": {"cell": {"a": 10.127}, "sites": [["Bi", "24f", 0.0109, 0.1747, 0.3162], ["Ga", "2a", 0, 0, 0], ["O", "8c", 0.1902, 0.1902, 0.1902], ["O", "8c", 0.3936, 0.3936, 0.3936], ["O", "24f", 0.0151, 0.3663, 0.7505]], "relaxed_in": "r²SCAN", "starting_structure": "a calculated one from the Open Quantum Materials Database"}, "ground_state": {"method": "r²SCAN", "program": "our DFT code", "energy_above_hull_meV_per_atom": 23, "magnetic_order": "none"}, "notes_on_the_results": {"notes": ["The remaining notes are on the crystal's structure and ground state.", "The ground state's Fermi level lies about 0.1 eV below a gap of about 2.8 eV, with 1 hole between them for every 33 atoms. A functional without exact exchange, or a high symmetry, can spread out a carrier that the real crystal traps."]}, "run_times": {"this_property": ["Our DFT code, r²SCAN single point with Bader charges (33 atoms, 6×6×6 k-mesh): 34 s on 16 vCPUs (AMD EPYC)."]}}